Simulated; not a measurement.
{"material": "amorphous SiO₂/largely crystalline HfO₂ with an oxide layer of 75% Pm and 25% Mg", "family": "dipole layers between amorphous silica and largely crystalline hafnia", "design": {"dopant": "Pm", "codopant": "Mg", "share": 25}, "added_cations_1e14_per_cm2": {"Mg": 1.81, "Pm": 5.44}, "method": "Learned potentials made this structure. NEP89 quenched the two films, and PET-MAD relaxed them, and then, with every mass set to 25 u, melted the middle of the stack at 5000 K, held it at 3200 K for 4.5 ps, cooled it to 1400 K in 9 ps and then to 100 K, and relaxed it. r²SCAN in our DFT code at 500 eV (PAW, Γ point, dipole correction) then relaxed it for up to 12 steps, towards 0.12 eV/Å. Atoms tagged 0 stayed where the potentials put them, and those tagged 2 moved as one body. The undoped stacks' and crystalline oxides' values were calculated beforehand in our DFT code, with the same PAW files. A threshold shift is the vacuum step of a blank, which is the same stack with a layer of HfO₂, less this stack's. The learned potential is poor for open 4f shells, so it melted La in place of Pm, and only the DFT relaxation tells the two apart. There Pm is trivalent, with its 4f electrons held in the core, so their levels are left out of the gap.", "check_against_measurements": "This method missed its check: for six elements, differences between mean shifts were 0.32 V off, where 0.25 was allowed and predicting no change gives 0.44. That supports a large change's direction, and not its size. The other quantities are unchecked. No measured shift was compared for Pm.", "limits": "There is no silicon channel, gate metal or fixed charge, and the layer was put at the interface by hand. The potentials have no explicit long-range electrostatics. PET-MAD's energies favour large dipoles more than r²SCAN's do, so it probably exaggerates differences between layers. The slab's free faces can set its gap. The melt's height is fixed by an assumed volume for each oxide, which the added thickness mostly repeats.", "note": "This is one small glass. Its step scatters from glass to glass by 0.6 to 1.2 V, depending on the layer, so only the mean of many is a prediction. A state's shares are as our DFT code divides it among the atoms, and another division would give other shares.", "caution": "Some of these results are doubtful; see the notes after them.", "zero_of_the_shifts": "The blank only adds HfO₂ to HfO₂, which should shift nothing, yet its vacuum step lies 0.26 ± 0.05 V from that of the stack with no layer, for an unknown cause. So the zero of these shifts is unsure by about that much, and those from the blank were mostly more negative than the measured ones.", "threshold_shift_of_all_cells_V": {"mean": -0.619, "standard_error": 0.078, "cells": 128, "mean_from_the_stack_with_no_layer": -0.355}, "r2SCAN": {"vacuum_step_hafnia_less_silica_eV": -1.929, "slab_gap_eV": 4.082, "highest_filled_state_shares": {"O": 0.94, "Si": 0.04, "Hf": 0.0, "Pm": 0.0, "Mg": 0.02}, "lowest_empty_state_shares": {"O": 0.44, "Si": 0.0, "Hf": 0.5, "Pm": 0.05, "Mg": 0.0}, "threshold_shift_V": 0.467, "largest_force_left_eV_per_angstrom": 0.085, "dopants": {"Mg": {"effective_coordination_number": 3.85, "oxygen_bond_angstrom": 1.976, "share_of_its_oxygens_on_Si": 0.75, "share_of_its_oxygens_on_Hf": 0.38}, "Pm": {"effective_coordination_number": 5.54, "oxygen_bond_angstrom": 2.377, "share_of_its_oxygens_on_Si": 0.46, "share_of_its_oxygens_on_Hf": 0.73}}, "Si_O_Si_bridges": 41, "oxygens_on_one_Si": 14, "O_O_bonds": 0}, "structure_from_the_learned_potentials": {"cell_angstrom": [10.5, 10.5, 29.0], "elements": "O Si O O O O O O O O O O O Si Si Si O O Si Si O O O O Si Si O Si Si O Si O Si O O O O Si O Si Si O O O Si O O O O O Si O O O O O O O Si O Si O Si O O Si Si Si Si O O O Hf O O Hf Hf O O O O O O O O O O O O Hf O O O Hf O Hf O O O O O O Hf O Hf O O Hf Hf Hf O O Hf O O O Hf Hf O O O O Hf O Hf Hf O Hf O Hf O Hf O O Hf Hf O O O Hf O O O Hf Pm O Pm O O O O Mg O Mg Pm O O O Pm O Pm O Pm", "tags": "0110011100010000110011011111000110010011100000101001011000011110001100111112112222211121222111121121222111221121222211221121212211222112221112121111111111111111111", "positions_angstrom": [[9.02, 7.674, 6.028], [9.775, 7.521, 11.279], [4.157, 0.576, 19.324], [6.569, 7.898, 8.638], [5.704, 0.952, 7.68], [3.696, 5.499, 11.997], [9.53, 9.606, 15.365], [2.806, 1.54, 9.794], [7.184, 9.766, 6.091], [5.627, 4.313, 5.462], [6.888, 3.154, 7.347], [2.817, 0.373, 12.246], [9.786, 10.264, 5.988], [10.114, 6.482, 6.366], [3.222, 9.884, 6.309], [6.782, 3.162, 5.719], [9.9, 8.454, 12.591], [8.938, 3.775, 18.199], [4.653, 4.762, 6.728], [9.652, 3.538, 6.003], [5.62, 6.22, 10.357], [9.396, 6.08, 11.899], [3.261, 10.345, 7.861], [5.969, 2.329, 9.733], [10.09, 4.628, 11.616], [2.047, 7.878, 9.729], [1.805, 9.504, 9.753], [2.967, 1.479, 15.5], [9.175, 4.836, 8.625], [6.327, 1.685, 5.228], [5.993, 0.391, 6.156], [7.078, 10.287, 9.835], [5.511, 7.836, 14.267], [0.166, 2.249, 5.861], [3.303, 5.57, 6.304], [1.144, 4.703, 12.095], [5.41, 5.811, 7.694], [2.508, 6.942, 6.721], [5.64, 0.622, 11.818], [8.357, 2.331, 12.825], [7.688, 8.914, 9.296], [2.224, 7.022, 8.313], [3.272, 8.268, 6.228], [9.987, 6.098, 7.958], [8.67, 9.215, 6.519], [1.891, 0.118, 5.687], [8.538, 8.092, 10.413], [4.352, 3.371, 7.565], [7.984, 1.717, 11.37], [10.084, 5.055, 5.556], [0.534, 0.724, 6.391], [3.165, 3.009, 11.963], [1.067, 7.062, 6.009], [5.211, 7.491, 12.696], [1.521, 1.093, 14.844], [8.748, 9.251, 8.14], [8.274, 3.358, 5.147], [9.363, 3.619, 7.586], [5.638, 2.512, 8.153], [7.078, 2.66, 13.751], [6.609, 1.106, 10.696], [9.26, 3.658, 12.588], [2.668, 4.411, 12.595], [4.597, 10.316, 5.588], [0.81, 0.624, 8.02], [6.348, 6.304, 8.894], [2.426, 1.707, 11.38], [4.493, 6.74, 11.402], [2.168, 0.381, 8.91], [7.698, 5.417, 8.889], [4.854, 6.876, 15.434], [0.69, 7.369, 10.48], [10.04, 1.187, 15.67], [7.207, 8.757, 20.269], [5.31, 8.711, 17.731], [1.93, 0.739, 23.42], [1.654, 5.266, 19.868], [3.878, 3.458, 20.027], [3.679, 7.138, 23.852], [3.679, 9.945, 23.793], [7.178, 9.946, 23.8], [7.181, 1.888, 23.851], [3.679, 4.695, 23.798], [9.048, 6.217, 17.803], [4.97, 5.053, 17.683], [6.966, 6.025, 19.499], [8.919, 4.742, 21.844], [1.531, 4.384, 18.083], [8.928, 7.463, 22.037], [8.928, 0.741, 23.423], [5.428, 9.99, 21.839], [3.42, 0.305, 16.539], [9.314, 1.31, 13.685], [5.437, 9.569, 19.66], [0.205, 9.31, 19.94], [1.93, 5.99, 23.425], [3.056, 2.788, 16.509], [7.097, 3.482, 20.117], [8.918, 9.99, 21.839], [9.197, 1.428, 19.331], [7.177, 4.697, 23.806], [5.428, 4.741, 21.843], [5.43, 0.74, 23.424], [6.892, 0.377, 18.894], [8.859, 5.199, 19.692], [3.655, 8.813, 20.28], [3.679, 1.886, 23.85], [0.18, 3.326, 22.325], [2.134, 10.105, 19.67], [3.779, 2.268, 18.405], [1.927, 4.737, 21.842], [0.176, 3.672, 20.201], [3.681, 8.575, 22.322], [1.93, 2.211, 22.033], [5.429, 7.462, 22.039], [1.927, 9.986, 21.837], [5.13, 5.093, 19.724], [0.261, 2.529, 18.376], [0.177, 9.945, 23.79], [0.18, 7.138, 23.85], [2.263, 8.985, 18.057], [8.497, 8.996, 17.871], [0.18, 8.574, 22.321], [10.462, 3.131, 16.255], [7.179, 3.331, 22.327], [7.458, 2.29, 18.522], [7.181, 7.139, 23.853], [3.68, 3.326, 22.324], [5.652, 2.386, 17.543], [3.622, 8.828, 16.524], [0.181, 1.886, 23.849], [8.928, 5.992, 23.428], [5.432, 2.213, 22.039], [0.045, 6.348, 19.897], [8.782, 9.972, 19.642], [5.43, 5.991, 23.428], [8.929, 2.214, 22.036], [0.178, 4.696, 23.796], [1.913, 1.603, 19.13], [9.35, 4.877, 16.312], [4.217, 1.656, 14.493], [1.929, 7.46, 22.035], [7.467, 4.851, 15.862], [7.179, 8.58, 22.325], [0.114, 8.242, 17.167], [7.097, 7.997, 14.689], [7.171, 10.061, 16.317], [3.39, 7.664, 10.64], [4.81, 9.294, 14.649], [2.208, 7.575, 15.954], [3.472, 6.128, 19.757], [4.495, 0.243, 13.182], [2.909, 4.439, 14.193], [9.077, 7.876, 14.264], [6.707, 6.666, 17.223], [0.818, 1.726, 11.469], [9.994, 6.511, 15.387], [9.875, 4.38, 10.022], [2.839, 5.345, 16.227], [0.258, 0.661, 17.412], [0.585, 10.454, 12.771], [8.146, 1.561, 16.542], [5.689, 3.387, 15.234]]}, "structure_after_r2SCAN": {"cell_angstrom": [10.5, 10.5, 29.0], "elements": "O Si O O O O O O O O O O O Si Si Si O O Si Si O O O O Si Si O Si Si O Si O Si O O O O Si O Si Si O O O Si O O O O O Si O O O O O O O Si O Si O Si O O Si Si Si Si O O O Hf O O Hf Hf O O O O O O O O O O O O Hf O O O Hf O Hf O O O O O O Hf O Hf O O Hf Hf Hf O O Hf O O O Hf Hf O O O O Hf O Hf Hf O Hf O Hf O Hf O O Hf Hf O O O Hf O O O Hf Pm O Pm O O O O Mg O Mg Pm O O O Pm O Pm O Pm", "tags": "0110011100010000110011011111000110010011100000101001011000011110001100111112112222211121222111121121222111221121222211221121212211222112221112121111111111111111111", "positions_angstrom": [[9.02, 7.674, 6.028], [9.774, 7.576, 11.267], [3.537, 0.628, 19.025], [6.569, 7.898, 8.638], [5.704, 0.952, 7.68], [3.438, 5.506, 11.697], [9.047, 9.58, 15.234], [2.738, 1.572, 9.783], [7.184, 9.766, 6.091], [5.627, 4.313, 5.462], [6.888, 3.154, 7.347], [2.423, 0.422, 12.177], [9.786, 10.264, 5.988], [10.114, 6.482, 6.366], [3.222, 9.884, 6.309], [6.782, 3.162, 5.719], [9.846, 8.561, 12.55], [8.298, 3.843, 17.934], [4.653, 4.762, 6.728], [9.652, 3.538, 6.003], [5.588, 6.194, 10.34], [9.342, 6.155, 11.901], [3.261, 10.345, 7.861], [5.823, 2.314, 9.739], [9.967, 4.665, 11.65], [2.016, 7.905, 9.698], [1.744, 9.512, 9.716], [2.443, 1.481, 15.302], [9.175, 4.836, 8.625], [6.327, 1.685, 5.228], [5.993, 0.391, 6.156], [7.022, 10.279, 9.832], [5.103, 7.874, 14.186], [0.166, 2.249, 5.861], [3.303, 5.57, 6.304], [0.979, 4.694, 12.275], [5.41, 5.811, 7.694], [2.508, 6.942, 6.721], [5.474, 0.548, 11.78], [8.018, 2.469, 12.734], [7.669, 8.927, 9.282], [2.224, 7.022, 8.313], [3.272, 8.268, 6.228], [9.987, 6.098, 7.958], [8.67, 9.215, 6.519], [1.891, 0.118, 5.687], [8.527, 8.122, 10.399], [4.352, 3.371, 7.565], [7.787, 1.782, 11.292], [10.084, 5.055, 5.556], [0.534, 0.724, 6.391], [2.989, 3.017, 11.916], [1.067, 7.062, 6.009], [5.0, 7.396, 12.646], [0.994, 1.093, 14.642], [8.748, 9.251, 8.14], [8.274, 3.358, 5.147], [9.363, 3.619, 7.586], [5.638, 2.512, 8.153], [6.685, 2.847, 13.532], [6.447, 1.073, 10.667], [9.007, 3.753, 12.564], [2.567, 4.444, 12.522], [4.597, 10.316, 5.588], [0.81, 0.624, 8.02], [6.348, 6.304, 8.894], [2.173, 1.78, 11.297], [4.382, 6.719, 11.28], [2.168, 0.381, 8.91], [7.698, 5.417, 8.889], [4.331, 6.982, 15.32], [0.688, 7.368, 10.487], [9.483, 1.101, 15.549], [6.577, 8.85, 19.987], [4.751, 8.713, 17.492], [1.276, 0.838, 23.117], [1.058, 5.384, 19.559], [3.252, 3.546, 19.728], [3.025, 7.237, 23.549], [3.025, 10.044, 23.49], [6.524, 10.046, 23.497], [6.526, 1.988, 23.548], [3.025, 4.795, 23.495], [8.456, 6.271, 17.52], [4.366, 5.137, 17.384], [6.366, 6.096, 19.205], [8.265, 4.842, 21.541], [0.894, 4.583, 17.745], [8.274, 7.563, 21.733], [8.274, 0.841, 23.12], [4.774, 10.09, 21.536], [2.85, 0.292, 16.338], [8.906, 1.377, 13.574], [4.799, 9.626, 19.378], [-0.428, 9.344, 19.699], [1.275, 6.089, 23.122], [2.401, 2.812, 16.281], [6.395, 3.538, 19.814], [8.264, 10.09, 21.535], [8.56, 1.508, 19.082], [6.523, 4.797, 23.503], [4.774, 4.841, 21.54], [4.776, 0.84, 23.121], [6.268, 0.414, 18.559], [8.273, 5.294, 19.397], [2.994, 8.906, 19.98], [3.025, 1.985, 23.547], [-0.474, 3.426, 22.021], [1.464, 10.181, 19.331], [3.183, 2.314, 18.14], [1.273, 4.837, 21.539], [-0.457, 3.804, 19.898], [3.027, 8.675, 22.018], [1.276, 2.311, 21.73], [4.775, 7.562, 21.736], [1.272, 10.086, 21.534], [4.548, 5.151, 19.43], [-0.361, 2.589, 18.146], [-0.477, 10.045, 23.487], [-0.474, 7.237, 23.547], [1.614, 8.982, 17.776], [7.919, 8.975, 17.636], [-0.474, 8.674, 22.017], [9.838, 3.092, 16.08], [6.525, 3.431, 22.024], [6.837, 2.346, 18.223], [6.527, 7.239, 23.55], [3.026, 3.426, 22.021], [5.05, 2.481, 17.234], [3.047, 8.798, 16.306], [-0.473, 1.986, 23.546], [8.274, 6.091, 23.124], [4.778, 2.313, 21.735], [-0.549, 6.472, 19.585], [8.171, 10.027, 19.343], [4.776, 6.09, 23.125], [8.275, 2.314, 21.733], [-0.476, 4.795, 23.492], [1.319, 1.732, 18.904], [8.778, 4.899, 16.054], [3.749, 1.662, 14.366], [1.275, 7.56, 21.732], [6.878, 4.914, 15.647], [6.525, 8.68, 22.021], [-0.486, 8.142, 16.959], [6.664, 8.015, 14.708], [6.59, 10.033, 16.189], [3.404, 7.764, 10.537], [4.402, 9.344, 14.475], [1.675, 7.473, 15.789], [2.89, 6.203, 19.475], [4.144, 0.287, 13.031], [3.06, 4.518, 14.07], [8.695, 7.952, 14.076], [6.156, 6.687, 16.964], [0.578, 1.919, 11.276], [9.492, 6.527, 15.188], [9.852, 4.415, 10.047], [2.415, 5.364, 16.069], [-0.299, 0.647, 17.321], [0.166, 10.707, 12.594], [7.568, 1.515, 16.31], [5.164, 3.42, 14.966]]}, "notes_on_the_results": {"known_limit": "Where our DFT code holds a lanthanide's 4f shell in the core, it uses pslibrary's PAW files with an added f projector. That projector was set by agreement with VASP, so a repeat in VASP isn't wholly independent. "}, "run_times": ["melt and quench of 2 cells with the learned potential PET-MAD, 64 runs (163 atoms): 2,687 to 6,973 s each on 4 vCPUs (AMD EPYC, Intel Xeon).", "r²SCAN relaxation in our DFT code, 128 runs (163 atoms): 160 to 1,145 s each on 16 vCPUs (AMD EPYC, Intel Xeon).", "HSE06 single point in our DFT code, 4 runs (163 atoms): 549 to 961 s each on 16 vCPUs (AMD EPYC, Intel Xeon)."]}